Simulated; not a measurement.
{"formula": "Na2CdGe2Se6", "space_group": "Cc", "property": "relaxed structure and ground state", "method": {"name": "optB86b-vdW", "program": "VASP 6.6.1", "in_general": "The crystal is relaxed with density functional theory in VASP, a plane-wave PAW code, using optB86b-vdW, a nonlocal van der Waals functional, with spin. DFT starts from a learned potential's guess (PET-MAD or PET-OMat) where that lies near the starting structure, and from the starting structure too where the guess goes far. A few collinear magnetic orders are tried wherever a moment survives, and the relaxation keeps the starting symmetry unless such an order lowers it. All this is at 0 K, for perfectly ordered crystals, without zero-point energy, spin–orbit coupling or a Hubbard U. VASP gives the energies, forces and stresses, and our own optimiser moves the atoms and the cell, with the stress corrected for the finite cutoff."}, "values": {"volume_Å3_per_atom": 27.48, "density_g_per_cm3": 4.27, "formation_energy_eV_per_atom": -0.583, "band_gap_eV": 1.33, "least_direct_gap_eV": 1.33, "magnetic_order": "none"}, "structure": {"cell": {"a": 7.562, "b": 13.287, "c": 12.159, "beta": 98.33}, "sites": [["Na", "4a", 0, 0.0032, 0], ["Na", "4a", 0.1071, 0.3004, 0.6343], ["Cd", "4a", 0.1669, 0.2519, 0.2942], ["Ge", "4a", 0.0495, 0.3592, 0.0126], ["Ge", "4a", 0.358, 0.0225, 0.7643], ["Se", "4a", 0.085, 0.059, 0.2735], ["Se", "4a", 0.1311, 0.4329, 0.8449], ["Se", "4a", 0.3169, 0.3468, 0.1373], ["Se", "4a", 0.3395, 0.1886, 0.8226], ["Se", "4a", 0.3751, 0.2881, 0.4858], ["Se", "4a", 0.3891, 0.0042, 0.0703]], "relaxed_in": "optB86b-vdW", "starting_structure": "a measured one from the Crystallography Open Database", "before_relaxation": {"space_group": "Cc", "cell": {"a": 7.589, "b": 13.182, "c": 12.069, "beta": 98.83}, "sites": [["Na", "4a", 0, 0.0066, 0], ["Na", "4a", 0.1046, 0.2986, 0.6273], ["Cd", "4a", 0.1699, 0.2499, 0.2908], ["Ge", "4a", 0.0473, 0.3611, 0.0121], ["Ge", "4a", 0.3636, 0.0231, 0.764], ["Se", "4a", 0.0953, 0.0565, 0.2735], ["Se", "4a", 0.1267, 0.4323, 0.845], ["Se", "4a", 0.3107, 0.345, 0.1345], ["Se", "4a", 0.35, 0.1882, 0.82], ["Se", "4a", 0.3757, 0.2842, 0.4832], ["Se", "4a", 0.3901, 0.0022, 0.0713]]}}, "measured": ["Measured at an unlisted temperature: a = 7.589 Å, b = 13.182 Å, c = 12.069 Å and β = 98.83° (Li et al., Dalton Transactions, 2017; COD 7041836). The relaxed volume is 1.3% larger. In the measured cell, the relaxed fractional coordinates put every atom within 0.08 Å of its measured place."], "notes_on_the_results": {"notes": ["Relaxed Na₂CdGe₂Se₆: space group Cc, 22 atoms in the primitive cell, 27.48 Å³ per atom, 4.27 g/cm³", "Neighbours: Na1 has 6 Se at 2.93 to 3.38 Å. Na2 has 5 Se at 2.91 to 3.11 Å. Cd has 4 Se (1 at 2.64, 1 at 2.66 and 2 at 2.67 Å) [CdSe₄ tetrahedron, angles 95 to 121°]. Ge1 and Ge2 have 4 Se at 2.33 to 2.46 Å [GeSe₄ tetrahedron, angles 97 to 117°]. Se1 and Se3 have 1 Ge at 2.35 Å, 1 Cd at 2.64 to 2.67 Å and 2 Na at 2.94 to 3.38 Å. Se2 and Se6 have 2 Ge at 2.42 to 2.46 Å (103 to 107° apart) and 2 Na at 2.94 to 3.27 Å. Se4 has 1 Ge at 2.33 Å, 1 Cd at 2.67 Å (Ge–Se–Cd 98°) and 1 Na at 3.06 Å. Se5 has 1 Ge at 2.36 Å, 1 Cd at 2.66 Å and 2 Na at 2.91 and 2.93 Å. The shortest Cd–Ge distance is 3.70 Å, Ge–Ge 3.83 Å and Na–Ge 3.91 Å.", "Formation energy: −0.583 eV per atom, from bcc Na (space group Im-3m), hcp Cd (space group P6_3/mmc), Ge (space group Fd-3m) and trigonal Se (space group P3_121).", "Magnetism: no moments survive from a start with parallel spins.", "Band gap (optB86b-vdW): 1.33 eV, direct, at Γ."]}, "run_times": {"this_calculation": ["The learned potential PET-MAD, first guess at the structure, which DFT may not use (22 atoms): 14 s on 4 vCPUs (AMD EPYC).", "VASP, optB86b-vdW single point, 2 runs (22 atoms): 70 s (12 k-points, spin-polarised, light settings) and 3.0 min (40 k-points) on 32 vCPUs (AMD EPYC).", "The learned potential PET-OMat, finite-difference Hessian to precondition DFT's relaxation (22 atoms): 11 s on 4 vCPUs (AMD EPYC).", "VASP, optB86b-vdW relaxation (22 atoms, 12 k-points, 3 steps): 3.3 min on 32 vCPUs (AMD EPYC).", "VASP, optB86b-vdW single point with band energies (22 atoms, 18 k-points, bands at 50 k-points): 6.0 min on 32 vCPUs (AMD EPYC).", "Together these used 7.2 vCPU-hours."]}}